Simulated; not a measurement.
{"formula": "As4S3", "space_group": "Pnma", "property": "the elastic constants, and the bulk, shear and Young's moduli", "method": {"name": "small strains, starting from the crystal as relaxed in vdW-DF-cx", "program": "VASP 6.6.1", "run_in": "vdW-DF-cx", "as_run": ["VASP strained the relaxed crystal, in vdW-DF-cx."], "in_general": "The cell is strained slightly along each independent direction, its atoms are relaxed, and the elastic constants are read from the stresses, in the ground state's own method and magnetic order. The moduli are Hill's means for a dense polycrystal at 0 K. They say how a perfect crystal gives at first, and nothing of when it yields or breaks. Our DFT code, VASP or ABINIT gives the forces and stresses, and our own scripts fit the constants to them. Outside our DFT code they also relax the atoms, and they correct VASP's stress for its cutoff.", "caveats": ["The moduli of chains, molecules or separate atoms can depend strongly on how dispersion forces are treated. In our tests on seven such crystals, rVV10 multiplied r²SCAN's bulk modulus by 1.0 to 2.1, most in a noble gas and least in those with hydrogen bonds.", "Another known form has the same space group, so a measurement may be of that."]}, "notes": ["VASP strained the relaxed crystal, in vdW-DF-cx.", "The moduli of chains, molecules or separate atoms can depend strongly on how dispersion forces are treated. In our tests on seven such crystals, rVV10 multiplied r²SCAN's bulk modulus by 1.0 to 2.1, most in a noble gas and least in those with hydrogen bonds."], "structure": {"cell": {"a": 8.946, "b": 7.825, "c": 10.121}, "sites": [["As", "4c", 0.032, 0.25, 0.0775], ["As", "4c", 0.1594, 0.25, 0.5594], ["As", "8d", 0.1421, 0.5891, 0.7743], ["S", "4c", 0.406, 0.25, 0.6128], ["S", "8d", 0.1671, 0.033, 0.4107]], "relaxed_in": "vdW-DF-cx", "starting_structure": "a measured one from the Crystallography Open Database"}, "values": {"bulk_modulus_in_GPa": 10, "shear_modulus_in_GPa": 6, "Young's_modulus_in_GPa": 16}, "notes_on_the_results": {"notes": ["Elastic constants in GPa (atoms relaxed under strains of about 1%, x along a and y in the plane of a and b): C₁₁ = 19.2, C₁₂ = 7.0, C₁₃ = 5.9, C₂₂ = 13.9, C₂₃ = 8.4, C₃₃ = 13.8, C₄₄ = 8.6, C₅₅ = 10.0, C₆₆ = 7.5.", "A polycrystal, by Hill's mean: bulk modulus 9.9 GPa, shear modulus 6.3 GPa, Young's modulus 15.5 GPa, Poisson's ratio 0.24."]}, "run_times": {"this_calculation": ["The learned potential PET-OMat, finite-difference Hessian to precondition DFT's relaxation, 7 runs (28 atoms): 13 to 17 s each on 4 vCPUs (AMD EPYC), summing to 1.8 min.", "VASP, vdW-DF-cx relaxation in a fixed cell for the elastic constants, 7 runs (28 atoms, 36 k-points): from 5.2 min (2 steps) to 22 min (5 steps) on 32 vCPUs, summing to 96 min.", "Together these used 52 vCPU-hours."]}}